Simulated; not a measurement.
{"formula": "ZrTiS6", "space_group": "Pm", "property": "lattice thermal conductivity", "of": {"temperature_K": 600}, "method": {"name": "the phonons' Boltzmann equation with three-phonon, four-phonon and isotope scattering, and wave-like tunnelling between branches, on forces from r²SCAN+rVV10", "program": "The DFT code, phono3py 4.13 and FourPhonon 1.3, with our own scripts for the force constants", "known_error": "In our test of r²SCAN+rVV10 near 300 K on 14 crystals of layers or chains, and none of molecules, it was typically a factor of 1.4 from the measured value, and mostly too high."}, "notes": ["Zr and Ti are ordered here on sites with like surroundings, over which a real sample may mix them at random. The conductivity is the ordered model's. Scattering by disorder is left out, so the disordered alloy's may be several times lower, above all where it mixes unlike masses.", "The conductivity is a mean over directions, for the perfect lattice as it is at 0 K, whether or not that survives to this temperature.", "The force constants were fitted to the forces in 178 randomly displaced supercells, with Born charges found by perturbation theory with r²SCAN.", "Across weak bonds the value is the least sure: in three layered crystals, other random supercells moved it by 11 to 24%, and the ratio of the best direction to the worst by up to 37%.", "The strongest bonds set the cubic forces' share, which says little of a loosely held atom.", "The carriers' medians are weighted by the heat that each mode carries, and that of the free path needn't be the product of the other two. These medians follow whichever modes still carry the heat, so more scattering can raise them.", "The carriers' speed along a direction is only its part that way, and the figures that name no direction are of the mean.", "Branches are counted from the lowest at each wavevector.", "The phonons' mesh has 1,309 wavevectors, and a listed mode's share of the heat is that of all its equivalent wavevectors together. The modes nearest Γ also stand for the longer waves that the mesh misses, so their shares, and those of the lowest frequencies, depend on the mesh. The four-phonon rates are sampled at random, so the lifetime and share of a mode that is scattered mostly that way can be far off.", "Tunnelling between branches is in the conductivity, and is left out of the shares of the heat and of the medians.", "An element's sites are numbered in the order in which the structure lists them.", "Wavevectors q are in the reciprocal axes of the conventional cell."], "caution": "Some of these results are doubtful; see the notes after them.", "structure": {"cell": {"a": 5.079, "b": 3.523, "c": 8.921, "beta": 97.37}, "sites": [["Zr", "1a", 0, 0, 0], ["Ti", "1b", 0.4313, 0.5, 0.6927], ["S", "1a", 0.1923, 0, 0.528], ["S", "1a", 0.476, 0, 0.8923], ["S", "1a", 0.5917, 0, 0.5251], ["S", "1b", 0.248, 0.5, 0.1791], ["S", "1b", 0.8409, 0.5, 0.1833], ["S", "1b", 0.9517, 0.5, 0.7878]], "relaxed_in": "r²SCAN+rVV10", "starting_structure": "a calculated one from the Materials Project"}, "values": {"conductivity_W_per_m_K": 3.1, "conductivity_by_axis_W_per_m_K": {"a": 3.0, "b": 5.4, "c": 0.78}, "principal_conductivities_W_per_m_K": [0.76, 3.0, 5.4], "isotopically_pure_conductivity_W_per_m_K": 3.1, "conductivity_in_100_nm_grains_W_per_m_K": 2.4, "conductivity_by_axis_within_one_100_nm_grain_W_per_m_K": {"a": 2.5, "b": 4.3, "c": 0.51}, "frequency_below_which_heat_is_carried_in_100_nm_grains_cm-1": {"50%": 74, "90%": 167}, "percent_of_heat_by_the_lowest_three_branches_in_100_nm_grains": 70, "lattice_thermal_diffusivity_mm2_per_s": 1.5, "isochoric_heat_capacity_MJ_per_m3_K": 2.02, "heat_carriers": {"median_free_path_nm": 16, "median_speed_km_per_s": 2.9, "median_lifetime_ps": 4.9, "percent_of_heat_capacity_that_carries_half_the_heat": 1.4}, "heat_carriers_along_the_best_direction": {"median_speed_km_per_s": 2.7, "median_lifetime_ps": 4.2, "percent_of_heat_capacity_that_carries_half_the_heat": 1.3}, "heat_carriers_along_the_worst_direction": {"median_speed_km_per_s": 2.1, "median_lifetime_ps": 23, "percent_of_heat_capacity_that_carries_half_the_heat": 0.05}, "frequency_below_which_heat_is_carried_cm-1": {"50%": 58, "90%": 156}, "percent_of_heat_by_frequency_cm-1": {"0 to 20": 9, "20 to 40": 21, "40 to 60": 21, "60 to 80": 12, "80 to 100": 9, "100 to 120": 8, "120 to 140": 6, "140 to 160": 4, "160 to 180": 3, "180 to 200": 1, "over 200": 5}, "percent_of_heat_by_branch": {"1": 28, "2": 28, "3": 21, "4": 3, "5": 3, "6": 3, "7 to 24": 14}, "modes_that_carry_the_most_heat": [{"branch": 3, "at": "q = (0, 1/17, 0)", "equivalent_wavevectors": 2, "frequency_cm-1": 39, "speed_km_per_s": 6.8, "lifetime_ps": 27, "percent_of_heat": 3.3}, {"branch": 3, "at": "q = (0, 1/17, 1/7)", "equivalent_wavevectors": 4, "frequency_cm-1": 42, "speed_km_per_s": 6.3, "lifetime_ps": 15, "percent_of_heat": 2.7}, {"branch": 3, "at": "q = (1/11, 1/17, 0)", "equivalent_wavevectors": 4, "frequency_cm-1": 47, "speed_km_per_s": 5.8, "lifetime_ps": 13, "percent_of_heat": 2.0}, {"branch": 2, "at": "q = (1/11, 0, 0)", "equivalent_wavevectors": 2, "frequency_cm-1": 18, "speed_km_per_s": 2.9, "lifetime_ps": 73, "percent_of_heat": 1.8}, {"branch": 2, "at": "q = (0, 1/17, 0)", "equivalent_wavevectors": 2, "frequency_cm-1": 18, "speed_km_per_s": 3.2, "lifetime_ps": 57, "percent_of_heat": 1.5}, {"branch": 1, "at": "q = (0, 1/17, 1/7)", "equivalent_wavevectors": 4, "frequency_cm-1": 20, "speed_km_per_s": 2.9, "lifetime_ps": 36, "percent_of_heat": 1.4}, {"branch": 3, "at": "q = (0, 0, 1/7)", "equivalent_wavevectors": 2, "frequency_cm-1": 21, "speed_km_per_s": 3.6, "lifetime_ps": 38, "percent_of_heat": 1.3}, {"branch": 3, "at": "q = (1/11, 1/17, −1/7)", "equivalent_wavevectors": 4, "frequency_cm-1": 47, "speed_km_per_s": 5.6, "lifetime_ps": 8.7, "percent_of_heat": 1.2}], "heat_capacity_weighted_anharmonic_linewidth_percent_of_frequency": 6.5, "that_linewidth_without_four_phonon_scattering_percent": 4.2, "cubic_forces_at_classical_thermal_displacements_percent_of_harmonic": 23, "four_phonon_percent_of_heat_carrying_phonons_scattering": 21, "tunnelling_percent_of_conductivity": 8}, "ground_state": {"method": "r²SCAN+rVV10", "program": "dft", "energy_above_hull_meV_per_atom": 17, "magnetic_order": "none"}, "notes_on_the_results": {"notes": ["The direction of the lowest principal value lies 2° from the normal to a and b.", "The conductivity would be 37% higher without four-phonon scattering, and 3% lower in the relaxation-time approximation.", "Our own correction for the longest sound waves, which phono3py's mesh samples poorly, gives 10% of the conductivity.", "The grains' walls are taken to scatter every phonon. The conductivity in grains includes 0.26 W/(m K) of tunnelling, which was calculated again with the walls' scattering added to the modes' widths. The values by axis within one grain include tunnelling.", "Tunnelling isn't calculated again for the mean values without four-phonon scattering and with one isotope of each element, but is held at 0.26 W/(m K).", "By the fitted force constants, the lowest optical mode at Γ is 68 cm⁻¹, moving the atoms mostly along b, with 100% of its kinetic energy on S (53% on S3 and 47% on S1); and the lowest mode of the waves that double the cell, at q = (0, 0, 1/2), is 22 cm⁻¹, moving the atoms mostly along a, with 56% of its kinetic energy on S (10% on S2 and 10% on S6), 29% on Zr and 15% on Ti. Under 40 cm⁻¹ the fit can be off by tens of cm⁻¹, and can hide a weak instability. A mode can be low because its atoms are heavy, so these shares needn't show which atom is held most loosely.", "At 600 K its phonons are strongly damped. Heat then also shifts their frequencies, which is left out, and can change the value by a third or more.", "A separate calculation of its harmonic spectrum, by frozen waves, found no imaginary mode at its own wavevectors.", "The remaining notes are on the crystal's structure and ground state.", "At its size, the gap in r²SCAN+rVV10 is typically 20 to 40% too narrow, by our tests, and can be under half the real one."]}, "run_times": {"this_property": ["Drawing of randomly displaced supercells: 2 s on 4 vCPUs (AMD EPYC).", "r²SCAN+rVV10 single point, 120 runs: from 6 s (32 atoms, 12 k-points) to 19 s (40 atoms, 3×3×3 k-mesh) on 16 vCPUs, summing to 18 min.", "r²SCAN+rVV10 single point, 62 runs: from 12 s (24 atoms, 12 k-points) to 33 s (32 atoms, 2×2×2 k-mesh) on 4 vCPUs (AMD EPYC), summing to 18 min.", "r²SCAN DFPT permittivity and Born charges with their ground state (8 atoms, 150 k-points, 702-point k-mesh for the density and further k-points of its own for the field's response): 2.5 min on 4 vCPUs (AMD EPYC 9R45).", "phono3py and FourPhonon, phonon Boltzmann transport with three-phonon scattering and randomly sampled four-phonon processes, after a fit of force constants to given forces (8 atoms, 1,309 three-phonon q-points): 5.6 min on 16 vCPUs (AMD EPYC).", "Together these used 7.6 vCPU-hours."]}}